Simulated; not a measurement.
{"formula": "VF3", "space_group": "P2_1/c", "property": "magnetic ground state among collinear orders", "method": {"name": "r²SCAN+U (U = 1 eV on V)", "program": "dft", "known_error": "On oxides and halides with a U in our tests, it told rightly whether a magnet has a net moment or is an antiferromagnet in 158 of 184, missed measured ordered moments by 0.3 μB on average, and gave an order to 10 of 11 that really have none. Its competing phases and elements may have used any of our builds. Put on one zero, their energies agreed within 0.13 meV per atom in nine of ten, but about one magnetic run in fifty ended in another state."}, "notes": ["The moments are spins alone, and a site's is that within a sphere whose radius is about 0.4 of its atom's shortest bond.", "In our tests on five chlorides and bromides, the gap in r²SCAN with a U was up to 1.5 eV too narrow. We have tested no fluoride, whose gap may be several eV too narrow.", "With a U, an order of the d orbitals can distort a crystal far more than it really does."], "caution": "Some of these results are doubtful; see the notes after them.", "structure": {"cell": {"a": 4.732, "b": 4.729, "c": 10.009, "beta": 117.32}, "sites": [["V", "4e", 0.1754, 0.0019, 0.1707], ["F", "4e", 0.1, 0.2075, 0.3195], ["F", "4e", 0.1935, 0.6809, 0.5056], ["F", "4e", 0.446, 0.1976, 0.6744]], "relaxed_in": "r²SCAN+U (U = 1 eV on V)", "starting_structure": "a calculated one from the Materials Project"}, "values": {"magnetic_order": "ferromagnetic", "kind_of_order_is_decided_in_this_method": true, "net_moment_μB_per_formula_unit": 2.0, "magnetisation_T": 0.47, "site_moments_μB": {"V": 1.53}, "list_of_orders": [{"order": "parallel spins", "energy_meV_per_magnetic_atom": 0}, {"order": "spins opposed in none of the V–V pairs at 3.04 Å, 1/4 at 3.62 Å, 1/4 at 3.65 Å and half at 4.73 Å", "energy_meV_per_magnetic_atom": 2.3}, {"order": "spins opposed in none of the V–V pairs at 3.04 Å, all at 3.62 Å, none at 3.65 Å and half at 4.73 Å", "energy_meV_per_magnetic_atom": 3.2}, {"order": "spins opposed in none of the V–V pairs at 3.04 Å, half at 3.62 Å, half at 3.65 Å and half at 4.73 Å", "energy_meV_per_magnetic_atom": 4.4}, {"order": "spins opposed in all of the V–V pairs at 3.04 Å, none at 3.62 Å, none at 3.65 Å and none at 4.73 Å", "energy_meV_per_magnetic_atom": 7.4}]}, "ground_state": {"method": "r²SCAN+U", "program": "dft", "energy_above_hull_meV_per_atom": 41}, "notes_on_the_results": {"notes": ["By their coarse meshes of k-points, the list's energies can be several meV off.", "The crystal's relaxation began in space group P4_2/mnm with 16 atoms in the primitive cell, and didn't keep that symmetry.", "The crystal lies 41 meV per atom above another structure of this formula, one from the Materials Project in space group R-3c.", "This is the lowest state found from 16 collinear starts. The list's distances and energies, per V, are from rougher runs with fewer k-points, on the structure relaxed from parallel spins. With the full k-points, and relaxed only where that promised a gain, the best other state of short period (spins opposed in none of the pairs at 3.04 Å, all at 3.62 Å, none at 3.65 Å and half at 4.73 Å) lies 3.2 meV per V higher. An order that turns over less often, as with two layers up and two down, or unevenly, as with one spin in four, lies closer to parallel spins, at +2.0 meV per V with the full k-points, but isn't counted as the best other state. The list leaves out further states, from +4.6 up.", "The electrons with a U may settle in several states, and this is the lowest that a search found in this cell. The orbitals with a U have less symmetry than the starting structure, and the atoms were free to follow. A run that starts from free atoms' orbitals, with high parallel spins, ends instead in another insulating state. That lies 3 meV per atom above the lowest state that a search of the orbitals finds, with both on a starting guess that a learned potential had relaxed and DFT hadn't."]}}